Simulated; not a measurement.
{"formula": "Y3CTe2", "space_group": "Immm", "property": "electric field gradients and quadrupole couplings", "method": {"name": "r²SCAN+rVV10", "program": "dft", "known_error": "In our tests on 74 crystals, 83 quadrupole couplings of various elements lay typically 10% from the measured ones, and within 25% four times in five, though small ones can be far off."}, "notes": ["The gradients are for atoms at rest. Vzz is the tensor's principal value of largest size. A site's number counts its element's sites in the structure's order.", "Spin–orbit coupling is left out, which can move the gradients at and beside Te. In our tests it moved some heavy elements' by next to nothing, and Bi's in Bi₂Se₃ by over half."], "caution": "Some of these results are doubtful; see the notes after them.", "structure": {"cell": {"a": 3.865, "b": 5.828, "c": 13.121}, "sites": [["Y", "2a", 0, 0, 0], ["Y", "4i", 0, 0, 0.3776], ["C", "2d", 0.5, 0, 0.5], ["Te", "4j", 0.5, 0, 0.1796]], "relaxed_in": "r²SCAN+rVV10", "starting_structure": "a calculated one from the Alexandria database"}, "values": {"sites": {"Y1": {"Vzz_1e21_V_per_m2": -2.19, "asymmetry": 0.92}, "Y2": {"Vzz_1e21_V_per_m2": -3.61, "asymmetry": 0.09}, "C": {"Vzz_1e21_V_per_m2": 2.44, "asymmetry": 0.08, "Vzz_axis": "along b"}, "Te": {"Vzz_1e21_V_per_m2": 9.09, "asymmetry": 0.32}}}, "ground_state": {"method": "r²SCAN+rVV10", "program": "dft", "energy_above_hull_meV_per_atom": 70, "magnetic_order": "none"}, "notes_on_the_results": {"notes": ["By Löwdin's projections, C's p orbital along the axis of Vzz holds 1.06 electrons, and the two across it 1.21 each on average. These counts move charge from anions to cations, so they compare only between sites with like neighbours, and to about 0.03 electron. In our tests an imbalance of under 0.2 electron followed the gradient poorly.", "At Y1, Y2 and Te, a coarser mesh of k-points may change the gradient by up to a quarter, or by 0.04 × 10²¹ V/m² where it is small.", "Where the asymmetry is near 1, Vzz's sign and axis say little."]}, "run_times": {"this_property": ["r²SCAN+rVV10 single point with electric field gradients, 2 runs (6 atoms): 10 s (1,296 k-points) and 17 s (3,000 k-points) on 16 vCPUs (Intel Xeon).", "r²SCAN+rVV10 single point (6 atoms, 648 k-points): 33 s on 4 vCPUs (Intel Xeon).", "Together these used 9.4 vCPU-minutes."]}}